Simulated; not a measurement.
{"formula": "RhPd2In6", "space_group": "P-3m1", "property": "electric field gradients and quadrupole couplings", "method": {"name": "r²SCAN", "program": "dft", "known_error": "In our tests on 74 crystals, 83 quadrupole couplings of various elements lay typically 10% from the measured ones, and within 25% four times in five, though small ones can be far off."}, "notes": ["Spin–orbit coupling is left out, which can move the gradients at and beside In. In our tests it moved some heavy elements' by next to nothing, and Bi's in Bi₂Se₃ by over half."], "caution": "Some of these results are doubtful; see the notes after them.", "structure": {"cell": {"a": 4.507, "c": 11.018}, "sites": [["Rh", "1a", 0, 0, 0], ["Pd", "2d", "1/3", "2/3", 0.3329], ["In", "2c", 0, 0, 0.246], ["In", "2d", "1/3", "2/3", 0.0793], ["In", "2d", "1/3", "2/3", 0.5844]], "relaxed_in": "r²SCAN", "starting_structure": "a calculated one from the Alexandria database"}, "values": {"sites": null}, "ground_state": {"method": "r²SCAN", "program": "dft", "energy_above_hull_meV_per_atom": 27, "magnetic_order": "none"}, "notes_on_the_results": {"notes": ["The gradients are for atoms at rest. Vzz is the tensor's principal value of largest size, in 10²¹ V/m², and η its asymmetry. C_Q is the size of eQVzz/h, for ¹¹⁵In, which has spin 9/2 and Q = +772 mb (Stone, IAEA, INDC(NDS)-0833, 2021). A site's number counts its element's sites in the structure's order. None is given as a value, since a gradient at In didn't settle.", "At In1, Vzz = −3.95 along c (towards a neighbouring Rh) and η = 0, so ¹¹⁵In has C_Q = 73.7 MHz and its highest NQR line at 12.3 MHz.", "At In2, Vzz = +4.09 along c (towards a neighbouring Pd) and η = 0, so ¹¹⁵In has C_Q = 76.4 MHz and its highest NQR line at 12.7 MHz.", "The gradient at In3 didn't settle, since its Vzz of about +0.39 changes by 0.13 on a coarser mesh of k-points.", "By Löwdin's projections, In1's p orbital along the axis of Vzz holds 0.66 electrons, and the two across it 0.64 each on average; In2's p orbital along the axis of Vzz holds 0.62 electrons, and the two across it 0.64 each on average. These counts move charge from anions to cations, so they compare only between sites with like neighbours, and to about 0.03 electron. In our tests an imbalance of under 0.2 electron followed the gradient poorly.", "Vzz at other sites: Rh −1.29, Pd +0.75.", "At another element's site that isn't called unsure, a coarser mesh of k-points may change the gradient by up to a quarter, or by 0.04 × 10²¹ V/m² where it is small."]}, "run_times": {"this_property": ["r²SCAN single point with electric field gradients, 2 runs (9 atoms): 10 s (1,125 k-points) and 15 s (1,944 k-points) on 16 vCPUs (AMD EPYC).", "r²SCAN single point (9 atoms, 605 k-points): 30 s on 4 vCPUs (AMD EPYC).", "Together these used 8.7 vCPU-minutes."]}}